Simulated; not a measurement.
{"material": "monolayer SnS₂ on Ca₂N", "family": "contacts to monolayer semiconductors", "design": {"channel": "SnS2", "contact": "Ca2N", "face": null}, "system": "monolayer SnS₂ on Ca₂N", "channel": "SnS₂", "contact": "Ca₂N", "contact_structure": "rhombohedral", "contact_face": "(0001)", "method": "One unstrained sheet on a slab of the contact, relaxed in r²SCAN+rVV10 by our DFT code, with 0.1 eV of Gaussian smearing, from a structure that the learned potential PET-MAD had chosen and relaxed. The free sheet's HSE06 band edges, with spin–orbit shifts from r²SCAN in VASP, are placed by the electrostatic potential at the sheet's innermost atoms. The values are the cells' weighted mean.", "check_against_measurements": {"summary": "Against published spectra of 18 monolayers on clean conductors (such as those of Bruix et al.), hole barriers were 0.20 eV off (root mean square, and 0.64 at worst), and the change from one channel to another 0.13 eV off, while three monolayer transistors' electron barriers (Xing et al. and Liu et al.) were 0.16 to 0.63 eV under the calculated ones. The change from one contact to another is much less sure: in those spectra it was 0.23 eV off, no better than predicting no change (0.20), and in devices, mostly of thicker flakes that were calculated as one sheet, it was 0.34 eV off against 0.42, a gain that rests on one laboratory's series, with only 5 of 14 large calculated changes measured at half their size or more. One more measured contact gave no result, as its relaxation didn't settle. A later comparison, with one spectrum each of MoSSe, WSSe, PtTe₂, phosphorene, arsenene and PbI₂ (such as that of Sakano et al.), was worse: their hole barriers were 0.38 eV off (0.73 for phosphorene), and a change of channel 0.41 eV, against 0.73 for predicting none. Beyond those, only the dichalcogenides of Mo and W, PtSe₂, InSe and GaSe were compared. The other properties, the metallic compounds and most of the other contacts weren't.", "properties": {"electron barrier": {"bar": "missed, with an error of 0.23 eV in a change of contact in spectra, against 0.20 for predicting no change, though it met the bar in devices and, over all the spectra, for a change of channel", "least_change_taken_as_resolved": "0.45 eV"}, "hole barrier": {"bar": "missed, with an error of 0.23 eV in a change of contact in spectra, against 0.20 for predicting no change, though it met the bar in devices and, over all the spectra, for a change of channel", "least_change_taken_as_resolved": "0.45 eV"}}, "failed": {"a barrier's change between two contacts, against spectra": "an error in a change of 0.23 eV, against a bar of 0.40 and 0.20 for predicting no change, though it beat that against devices"}}, "limits": "This is an ideal, clean and static contact to an undoped sheet, unlike a metal that is evaporated straight onto one. The free sheet's edges are moved rigidly, which leaves out the contact's screening of the gap and the mixing of their states. Barriers read from transistors can be far lower. Only pure Fe, Co and Ni have spin, and no charge density wave is looked for, though a contact's free top layer can relax into one. The sheet can shift one thin slab's work function by up to about 0.3 eV.", "caution": "Some of these results are doubtful; see the notes after them.", "definitions": "The electron barrier is the sheet's conduction edge less the Fermi level, and the hole barrier the Fermi level less its valence edge. The spacing is between the two facing planes of atoms. The work of separation parts the two without letting either relax.", "free_sheet": {"structure": "1T", "lattice_A": [3.655, 3.655], "ionisation_energy_eV": 7.399, "electron_affinity_eV": 4.935}, "values": {"electron_barrier_eV": 0.099, "hole_barrier_eV": 2.364, "work_function_of_slab_underside_eV": 3.602, "vacuum_level_change_on_adding_sheet_eV": 1.447, "rigid_work_of_separation_J_per_m2": 2.77, "spacing_between_outer_planes_A": 2.197}, "cells": [{"contact_thickness": "2 layers", "contact_strains": [0.021, 0.021], "area_A2": 11.57, "weight": 0.476, "values": {"electron_barrier_eV": 0.009, "hole_barrier_eV": 2.455, "work_function_of_slab_underside_eV": 3.536, "vacuum_level_change_on_adding_sheet_eV": 1.412, "rigid_work_of_separation_J_per_m2": 2.653, "spacing_between_outer_planes_A": 2.065}, "largest_force_eV_per_A": 0.04, "structure_from_learned_potential": {"cell_A": [[3.655, 0.0, 0.0], [-1.828, 3.165, 0.0], [0.0, 0.0, 27.934]], "symbols": ["Sn", "S", "S", "Ca", "N", "Ca", "Ca", "N", "Ca"], "positions_A": [[-0.009, -0.036, 19.494], [-0.008, 2.076, 20.934], [1.822, 1.018, 17.798], [-0.006, -0.036, 15.721], [-0.006, 2.074, 14.422], [1.82, 1.021, 13.266], [0.0, 2.11, 9.468], [1.828, 1.055, 8.181], [0.0, 0.0, 7.0]]}, "structure_after_dft": {"cell_A": [[3.655, 0.0, 0.0], [-1.828, 3.165, 0.0], [0.0, 0.0, 27.934]], "symbols": ["Sn", "S", "S", "Ca", "N", "Ca", "Ca", "N", "Ca"], "positions_A": [[-0.009, -0.038, 19.493], [-0.009, 2.073, 20.933], [1.819, 1.018, 17.82], [-0.008, -0.036, 15.755], [-0.008, 2.074, 14.453], [1.82, 1.019, 13.31], [0.0, 2.11, 9.462], [1.828, 1.055, 8.141], [0.0, 0.0, 6.993]]}}, {"contact_thickness": "2 layers", "contact_strains": [-0.0191, -0.0191], "area_A2": 138.85, "weight": 0.524, "values": {"electron_barrier_eV": 0.182, "hole_barrier_eV": 2.282, "work_function_of_slab_underside_eV": 3.661, "vacuum_level_change_on_adding_sheet_eV": 1.478, "rigid_work_of_separation_J_per_m2": 2.876, "spacing_between_outer_planes_A": 2.317}, "largest_force_eV_per_A": 0.027, "structure_from_learned_potential": {"cell_A": [[-0.0, 12.662, 0.0], [-10.966, -6.331, 0.0], [0.0, 0.0, 28.803]], "symbols": ["Sn", "S", "S", "Sn", "S", "S", "Sn", "S", "S", "Sn", "S", "S", "Sn", "S", "S", "Sn", "S", "S", "Sn", "S", "S", "Sn", "S", "S", "Sn", "S", "S", "Sn", "S", "S", "Sn", "S", "S", "Sn", "S", "S", "Ca", "Ca", "Ca", "Ca", "Ca", "Ca", "Ca", "Ca", "Ca", "Ca", "Ca", "Ca", "Ca", "N", "N", "N", "N", "N", "N", "N", "N", "N", "N", "N", "N", "N", "Ca", "Ca", "Ca", "Ca", "Ca", "Ca", "Ca", "Ca", "Ca", "Ca", "Ca", "Ca", "Ca", "Ca", "Ca", "Ca", "Ca", "Ca", "Ca", "Ca", "Ca", "Ca", "Ca", "Ca", "Ca", "Ca", "N", "N", "N", "N", "N", "N", "N", "N", "N", "N", "N", "N", "N", "Ca", "Ca", "Ca", "Ca", "Ca", "Ca", "Ca", "Ca", "Ca", "Ca", "Ca", "Ca", "Ca"], "positions_A": [[-11.838, 2.619, 20.183], [-11.834, 4.847, 21.424], [-10.48, 3.952, 18.261], [-8.319, 2.422, 19.956], [-8.167, 4.733, 21.24], [-6.38, 3.87, 17.952], [-10.012, 5.773, 19.892], [-9.997, 7.903, 21.262], [-8.288, 6.793, 18.221], [-11.833, 9.007, 19.876], [-11.805, 10.996, 21.415], [-9.914, 9.974, 18.25], [-6.317, 5.619, 19.782], [-6.423, 7.694, 21.259], [-4.375, 6.745, 18.4], [-8.176, 8.901, 19.83], [-7.902, 10.768, 21.411], [-6.261, 9.626, 18.285], [-9.842, 12.287, 20.197], [-10.204, 14.472, 21.803], [-7.57, 12.828, 17.882], [-2.609, 5.752, 20.003], [-2.744, 7.808, 21.515], [-0.791, 7.015, 18.513], [-4.54, 8.828, 20.066], [-4.517, 10.989, 21.404], [-2.725, 9.836, 18.637], [-6.337, 12.036, 19.914], [-6.427, 14.016, 21.409], [-4.407, 12.674, 18.243], [-2.708, 12.106, 20.002], [-2.612, 14.219, 21.356], [-1.017, 13.312, 18.327], [-4.586, 15.18, 19.854], [-4.53, 17.384, 21.315], [-2.454, 16.553, 18.21], [0.186, -0.13, 15.972], [-0.766, 3.323, 16.018], [-3.209, 0.965, 15.974], [-5.844, -1.384, 16.042], [-8.358, -3.931, 16.031], [-1.71, 6.736, 15.968], [-4.234, 4.374, 16.001], [-6.646, 1.899, 15.94], [-9.257, -0.606, 16.0], [-2.396, 10.22, 15.95], [-5.053, 7.842, 15.97], [-7.513, 5.283, 15.879], [-10.003, 2.776, 15.892], [-2.734, 2.876, 14.693], [-3.635, 6.31, 14.691], [-6.105, 3.856, 14.523], [-8.647, 1.367, 14.626], [-0.261, 5.28, 14.716], [-4.401, 9.739, 14.72], [-6.956, 7.288, 14.668], [-9.461, 4.765, 14.609], [-1.056, 8.69, 14.695], [-5.223, 0.472, 14.647], [-7.82, -2.005, 14.693], [-10.305, -4.467, 14.714], [-1.835, -0.537, 14.693], [-1.296, 1.411, 13.479], [-2.216, 4.808, 13.488], [-4.671, 2.393, 13.42], [-7.226, -0.068, 13.463], [-9.78, -2.506, 13.49], [-3.041, 8.249, 13.474], [-5.552, 5.833, 13.41], [-8.062, 3.314, 13.364], [-10.639, 0.868, 13.453], [-3.841, -0.997, 13.477], [-6.394, -3.406, 13.488], [-8.906, 6.78, 13.44], [-0.47, 10.642, 13.427], [-9.56, 4.87, 9.538], [-10.403, -4.383, 9.538], [-1.968, -0.487, 9.538], [-4.499, 9.74, 9.538], [-7.029, 7.305, 9.538], [-0.281, 5.357, 9.538], [-2.812, 2.922, 9.538], [-5.342, 0.487, 9.538], [-7.873, -1.948, 9.538], [-1.125, 8.766, 9.538], [-3.655, 6.331, 9.538], [-6.186, 3.896, 9.538], [-8.716, 1.461, 9.538], [-1.406, 1.461, 8.239], [-2.249, 4.87, 8.239], [-4.78, 2.435, 8.239], [-7.31, 0.0, 8.239], [-9.841, -2.435, 8.239], [-3.093, 8.279, 8.239], [-5.623, 5.844, 8.239], [-8.154, 3.409, 8.239], [-10.684, 0.974, 8.239], [-3.936, -0.974, 8.239], [-6.467, -3.409, 8.239], [-8.997, 6.818, 8.239], [-0.562, 10.714, 8.239], [0.0, 0.0, 7.0], [-0.844, 3.409, 7.0], [-3.374, 0.974, 7.0], [-5.905, -1.461, 7.0], [-8.435, -3.896, 7.0], [-1.687, 6.818, 7.0], [-4.218, 4.383, 7.0], [-6.748, 1.948, 7.0], [-9.279, -0.487, 7.0], [-2.53, 10.227, 7.0], [-5.061, 7.792, 7.0], [-7.592, 5.357, 7.0], [-10.122, 2.922, 7.0]]}, "structure_after_dft": {"cell_A": [[-0.0, 12.662, 0.0], [-10.966, -6.331, 0.0], [0.0, 0.0, 28.803]], "symbols": ["Sn", "S", "S", "Sn", "S", "S", "Sn", "S", "S", "Sn", "S", "S", "Sn", "S", "S", "Sn", "S", "S", "Sn", "S", "S", "Sn", "S", "S", "Sn", "S", "S", "Sn", "S", "S", "Sn", "S", "S", "Sn", "S", "S", "Ca", "Ca", "Ca", "Ca", "Ca", "Ca", "Ca", "Ca", "Ca", "Ca", "Ca", "Ca", "Ca", "N", "N", "N", "N", "N", "N", "N", "N", "N", "N", "N", "N", "N", "Ca", "Ca", "Ca", "Ca", "Ca", "Ca", "Ca", "Ca", "Ca", "Ca", "Ca", "Ca", "Ca", "Ca", "Ca", "Ca", "Ca", "Ca", "Ca", "Ca", "Ca", "Ca", "Ca", "Ca", "Ca", "Ca", "N", "N", "N", "N", "N", "N", "N", "N", "N", "N", "N", "N", "N", "Ca", "Ca", "Ca", "Ca", "Ca", "Ca", "Ca", "Ca", "Ca", "Ca", "Ca", "Ca", "Ca"], "positions_A": [[-11.8, 2.636, 20.119], [-11.858, 4.804, 21.434], [-10.369, 3.907, 18.285], [-8.259, 2.485, 19.961], [-8.142, 4.769, 21.281], [-6.321, 3.854, 17.993], [-10.02, 5.793, 19.924], [-9.992, 7.963, 21.27], [-8.222, 6.805, 18.247], [-11.83, 9.016, 19.857], [-11.757, 11.003, 21.405], [-9.916, 9.978, 18.236], [-6.309, 5.643, 19.796], [-6.41, 7.736, 21.241], [-4.401, 6.774, 18.402], [-8.171, 8.914, 19.811], [-7.936, 10.817, 21.381], [-6.253, 9.691, 18.301], [-9.849, 12.271, 20.136], [-10.154, 14.431, 21.726], [-7.675, 12.883, 17.932], [-2.588, 5.764, 19.982], [-2.696, 7.857, 21.472], [-0.754, 7.035, 18.444], [-4.509, 8.848, 20.028], [-4.535, 10.985, 21.381], [-2.695, 9.91, 18.616], [-6.332, 12.062, 19.894], [-6.397, 14.019, 21.434], [-4.452, 12.784, 18.288], [-2.711, 12.12, 20.007], [-2.569, 14.217, 21.387], [-1.037, 13.302, 18.33], [-4.557, 15.212, 19.946], [-4.526, 17.438, 21.348], [-2.49, 16.518, 18.204], [0.158, -0.142, 15.966], [-0.78, 3.318, 16.003], [-3.225, 0.952, 15.962], [-5.864, -1.385, 16.034], [-8.364, -3.942, 16.033], [-1.707, 6.722, 15.912], [-4.228, 4.36, 15.988], [-6.673, 1.892, 15.949], [-9.278, -0.605, 15.979], [-2.423, 10.185, 15.893], [-5.062, 7.822, 15.936], [-7.526, 5.268, 15.902], [-10.05, 2.765, 15.869], [-2.745, 2.863, 14.682], [-3.648, 6.298, 14.67], [-6.123, 3.847, 14.565], [-8.664, 1.366, 14.625], [-0.271, 5.266, 14.683], [-4.426, 9.734, 14.706], [-6.97, 7.271, 14.675], [-9.476, 4.756, 14.626], [-1.079, 8.675, 14.645], [-5.244, 0.466, 14.664], [-7.826, -2.005, 14.702], [-10.315, -4.478, 14.72], [-1.852, -0.55, 14.685], [-1.306, 1.4, 13.473], [-2.229, 4.79, 13.46], [-4.696, 2.387, 13.435], [-7.242, -0.071, 13.464], [-9.786, -2.522, 13.484], [-3.067, 8.234, 13.436], [-5.578, 5.811, 13.417], [-8.076, 3.312, 13.388], [-10.642, 0.856, 13.422], [-3.864, -0.997, 13.468], [-6.418, -3.414, 13.481], [-8.917, 6.764, 13.451], [-0.479, 10.638, 13.411], [-9.56, 4.87, 9.555], [-10.403, -4.383, 9.555], [-1.968, -0.487, 9.555], [-4.499, 9.74, 9.555], [-7.029, 7.305, 9.555], [-0.281, 5.357, 9.555], [-2.812, 2.922, 9.555], [-5.342, 0.487, 9.555], [-7.873, -1.948, 9.555], [-1.125, 8.766, 9.555], [-3.655, 6.331, 9.555], [-6.186, 3.896, 9.555], [-8.716, 1.461, 9.555], [-1.406, 1.461, 8.23], [-2.249, 4.87, 8.23], [-4.78, 2.435, 8.23], [-7.31, 0.0, 8.23], [-9.841, -2.435, 8.23], [-3.093, 8.279, 8.23], [-5.623, 5.844, 8.23], [-8.154, 3.409, 8.23], [-10.684, 0.974, 8.23], [-3.936, -0.974, 8.23], [-6.467, -3.409, 8.23], [-8.997, 6.818, 8.23], [-0.562, 10.714, 8.23], [0.0, 0.0, 7.029], [-0.844, 3.409, 7.029], [-3.374, 0.974, 7.029], [-5.905, -1.461, 7.029], [-8.435, -3.896, 7.029], [-1.687, 6.818, 7.029], [-4.218, 4.383, 7.029], [-6.748, 1.948, 7.029], [-9.279, -0.487, 7.029], [-2.53, 10.227, 7.029], [-5.061, 7.792, 7.029], [-7.592, 5.357, 7.029], [-10.122, 2.922, 7.029]]}}], "notes_on_the_results": {"notes": ["in the second cell, the contact's top layer has distorted, by up to 0.16 Å, as in a charge density wave that fits this cell or by the sheet's pull, while the slab's bottom was held flat, so the barriers and the step in the vacuum level include any change that this makes in the contact", "in the second cell, the atoms of the sheet's lowest plane lie from 1.98 to 2.66 Å over the contact's top plane, and the barriers are means over places that differ by up to 0.39 eV", "in the slab's own method the sheet's conduction edge lies at −0.13 eV from the Fermi level, so with 0.1 eV of smearing electrons enter that band and hold the Fermi level there; the electron barrier uses HSE06's edge with its spin–orbit shift, which lies at +0.23 eV from that one", "a bond in the sheet has changed by over 10%, so the barriers only say where the free sheet's edges would lie"]}, "run_times": ["starting structure from the learned potential PET-MAD, 2 runs (9 to 114 atoms): 18 to 102 s each on 16 vCPUs (AMD EPYC, Intel Xeon).", "r²SCAN+rVV10 relaxation in our DFT code (9 atoms): 18 s on 16 vCPUs (AMD EPYC).", "r²SCAN+rVV10 single point in our DFT code (9 atoms): 33 s on 16 vCPUs (AMD EPYC).", "r²SCAN+rVV10 single points on the whole and its two parts in our DFT code (9 atoms): 56 s on 16 vCPUs (AMD EPYC).", "r²SCAN+rVV10 relaxation in our DFT code (114 atoms): 249 s on 60 vCPUs (AMD EPYC).", "r²SCAN+rVV10 single point in our DFT code (114 atoms): 192 s on 60 vCPUs (AMD EPYC).", "r²SCAN+rVV10 single points on the whole and its two parts in our DFT code (114 atoms): 317 s on 60 vCPUs (AMD EPYC)."]}